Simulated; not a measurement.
{"material": "amorphous SiO₂/largely crystalline HfO₂ with an oxide layer of 50% Ge and 50% Zr", "family": "dipole layers between amorphous silica and largely crystalline hafnia", "design": {"dopant": "Ge", "codopant": "Zr", "share": 50}, "added_cations_1e14_per_cm2": {"Ge": 3.63, "Zr": 3.63}, "method": "Learned potentials made this structure. NEP89 quenched the two films, and PET-MAD relaxed them, and then, with every mass set to 25 u, melted the middle of the stack at 5000 K, held it at 3200 K for 4.5 ps, cooled it to 1400 K in 9 ps and then to 100 K, and relaxed it. r²SCAN at 500 eV (PAW, Γ point, dipole correction) then relaxed it for up to 12 steps, towards 0.12 eV/Å. Atoms tagged 0 stayed where the potentials put them, and those tagged 2 moved as one body. The undoped stacks' and crystalline oxides' values were calculated beforehand in the DFT code, with the same PAW files. A threshold shift is the vacuum step of a blank, which is the same stack with a layer of HfO₂, less this stack's.", "check_against_measurements": "This method missed its check: for six elements, differences between mean shifts were 0.32 V off, where 0.25 was allowed and predicting no change gives 0.44. That supports a large change's direction, and not its size. The other quantities are unchecked. No measured shift was compared for Ge. No measured shift was compared for Zr.", "limits": "There is no silicon channel, gate metal or fixed charge, and the layer was put at the interface by hand. The potentials have no explicit long-range electrostatics. PET-MAD's energies favour large dipoles more than r²SCAN's do, so it probably exaggerates differences between layers. The slab's free faces can set its gap. The melt's height is fixed by an assumed volume for each oxide, which the added thickness mostly repeats.", "note": "This is one small glass. Its step scatters from glass to glass by 0.6 to 1.2 V, depending on the layer, so only the mean of many is a prediction. A state's shares are as the DFT code divides it among the atoms, and another division would give other shares.", "zero_of_the_shifts": "The blank only adds HfO₂ to HfO₂, which should shift nothing, yet its vacuum step lies 0.26 ± 0.05 V from that of the stack with no layer, for an unknown cause. So the zero of these shifts is unsure by about that much, and those from the blank were mostly more negative than the measured ones. This layer's mean shift is negative from the blank and positive from the stack with no layer, so the calculation doesn't show which way it moves a threshold.", "threshold_shift_of_all_cells_V": {"mean": -0.046, "standard_error": 0.062, "cells": 127, "mean_from_the_stack_with_no_layer": 0.218}, "r2SCAN": {"vacuum_step_hafnia_less_silica_eV": -1.51, "slab_gap_eV": 4.094, "highest_filled_state_shares": {"O": 0.96, "Si": 0.0, "Hf": 0.02, "Ge": 0.01, "Zr": 0.01}, "lowest_empty_state_shares": {"O": 0.43, "Si": 0.0, "Hf": 0.56, "Ge": 0.01, "Zr": 0.0}, "threshold_shift_V": 0.456, "largest_force_left_eV_per_angstrom": 0.09, "dopants": {"Ge": {"effective_coordination_number": 4.0, "oxygen_bond_angstrom": 1.757, "share_of_its_oxygens_on_Si": 0.38, "share_of_its_oxygens_on_Hf": 0.5}, "Zr": {"effective_coordination_number": 5.53, "oxygen_bond_angstrom": 2.099, "share_of_its_oxygens_on_Si": 0.33, "share_of_its_oxygens_on_Hf": 0.56}}, "Si_O_Si_bridges": 42, "oxygens_on_one_Si": 12, "O_O_bonds": 0}, "structure_from_the_learned_potentials": {"cell_angstrom": [10.5, 10.5, 29.0], "elements": "O Si O O O Si Si Si Si O O Si O O Si O O Si O O O Si O O O O O Si Si Si O O O O O Si O Si O Si O O O Si Si O O O Si Si O O Si O Si O O O O O O Si O O Si O O O O O O Si Hf O O Hf O Hf O Hf O O Hf O Hf O O O O O Hf Hf Hf O O Hf O O O Hf O Hf O Hf O O O O Hf Hf Hf Hf O Hf O O O Hf O O O O O Hf O Hf O O O O Hf O O O O Hf O O O O O Hf O O O O Ge O Ge Zr Ge O O Zr O O O O O O Ge O O Zr O O O Zr", "tags": "000101101000011110101101111000110100010111000001100111101000011001010111222211211122221111112221221122221111221112222112212122111112211121222211111111111111111111111111", "positions_angstrom": [[9.705, 2.914, 5.194], [5.353, 4.503, 6.605], [2.316, 9.972, 5.719], [6.245, 3.4, 10.454], [0.91, 6.389, 7.535], [9.166, 6.076, 11.956], [8.079, 10.289, 15.211], [0.956, 6.766, 5.936], [1.495, 7.1, 11.575], [6.154, 0.969, 7.801], [7.594, 1.298, 5.632], [10.492, 2.656, 8.345], [0.578, 3.699, 7.249], [7.439, 8.593, 9.95], [4.817, 2.671, 10.932], [1.518, 7.272, 9.95], [1.663, 10.196, 10.391], [9.18, 1.547, 5.971], [5.348, 10.031, 9.96], [6.654, 5.392, 6.226], [1.326, 3.427, 11.498], [1.409, 9.891, 11.955], [1.204, 1.643, 8.723], [1.899, 0.562, 12.947], [4.904, 10.254, 13.784], [9.584, 9.84, 15.638], [9.758, 1.89, 11.993], [7.882, 5.614, 7.231], [3.874, 9.891, 6.256], [2.011, 6.292, 8.721], [3.231, 2.99, 14.818], [6.314, 6.135, 9.889], [5.508, 2.968, 6.088], [2.398, 5.817, 11.912], [10.183, 0.298, 5.621], [0.75, 9.684, 6.184], [4.953, 0.424, 5.553], [7.611, 7.071, 9.519], [9.308, 1.839, 7.569], [2.424, 4.494, 10.978], [9.71, 0.12, 9.678], [3.908, 3.989, 11.039], [0.666, 5.363, 5.112], [6.073, 1.426, 6.235], [3.725, 6.947, 6.418], [9.153, 5.271, 6.387], [5.13, 4.514, 8.226], [2.096, 4.841, 9.415], [10.227, 3.296, 11.297], [10.303, 4.247, 5.928], [4.221, 5.457, 5.96], [9.899, 3.264, 9.713], [0.759, 0.128, 9.122], [10.268, 9.898, 12.345], [6.307, 4.587, 9.347], [3.804, 10.355, 7.82], [5.994, 8.588, 12.17], [2.442, 7.147, 5.482], [4.506, 8.368, 6.181], [0.769, 9.697, 7.818], [0.193, 8.203, 5.719], [5.783, 8.94, 13.756], [7.564, 6.303, 16.056], [7.91, 7.113, 7.882], [4.909, 0.551, 8.77], [2.056, 8.455, 12.263], [7.689, 4.542, 8.452], [4.351, 1.815, 9.613], [3.37, 6.848, 8.014], [4.636, 1.909, 12.325], [8.807, 6.482, 10.429], [6.504, 9.469, 10.918], [0.956, 6.513, 23.449], [0.947, 2.511, 21.881], [0.955, 5.036, 22.065], [4.454, 1.259, 23.461], [8.367, 9.278, 18.174], [2.698, 10.128, 17.042], [2.705, 5.362, 23.881], [1.074, 2.129, 19.767], [2.153, 3.882, 19.927], [0.988, 9.413, 18.176], [6.203, 3.922, 22.355], [6.206, 0.11, 23.888], [0.952, 1.256, 23.461], [7.952, 10.289, 22.067], [1.69, 1.493, 17.924], [4.175, 0.685, 16.094], [5.103, 7.794, 14.653], [9.415, 4.481, 11.983], [3.874, 4.378, 18.827], [5.598, 1.244, 17.352], [7.954, 6.512, 23.452], [4.45, 7.76, 21.874], [0.954, 10.291, 22.06], [9.812, 0.006, 17.733], [2.702, 2.552, 23.835], [7.949, 2.512, 21.875], [0.473, 2.846, 14.488], [7.897, 8.132, 19.642], [6.206, 7.802, 23.829], [7.953, 1.26, 23.459], [4.455, 10.287, 22.072], [2.704, 3.92, 22.359], [9.775, 3.724, 20.24], [8.406, 1.154, 14.326], [2.68, 8.817, 20.209], [4.497, 2.434, 18.727], [6.203, 9.174, 22.357], [9.703, 9.176, 22.345], [7.162, 5.543, 17.794], [0.004, 5.189, 19.042], [1.13, 6.768, 19.087], [4.454, 6.507, 23.456], [2.697, 7.805, 23.826], [9.696, 2.556, 23.837], [7.949, 7.762, 21.866], [4.507, 7.998, 19.349], [0.292, 4.138, 17.487], [9.705, 5.367, 23.879], [4.453, 5.036, 22.066], [7.954, 3.573, 17.844], [9.704, 7.807, 23.816], [4.509, 1.018, 20.142], [4.45, 2.508, 21.876], [2.702, 9.173, 22.351], [4.318, 10.325, 18.535], [6.606, 1.19, 19.267], [3.919, 6.196, 19.555], [6.124, 9.085, 20.284], [8.098, 2.645, 15.905], [9.705, 0.112, 23.877], [6.204, 5.36, 23.88], [9.884, 8.835, 20.244], [2.5, 8.933, 15.407], [7.873, 2.652, 19.714], [2.699, 0.11, 23.88], [9.835, 1.738, 16.524], [7.953, 5.039, 22.064], [0.956, 7.761, 21.863], [6.201, 2.553, 23.83], [9.702, 3.924, 22.36], [6.404, 3.906, 20.204], [3.858, 8.18, 17.38], [6.022, 2.751, 16.079], [7.329, 0.506, 16.495], [3.648, 7.657, 15.654], [2.923, 4.039, 17.15], [7.434, 5.539, 14.47], [0.082, 1.005, 14.303], [9.176, 0.371, 11.302], [6.358, 7.14, 18.736], [5.809, 5.005, 14.232], [1.434, 2.865, 16.329], [9.684, 1.288, 19.318], [8.43, 4.13, 14.749], [3.245, 6.018, 15.409], [5.299, 4.968, 17.405], [7.482, 0.175, 11.481], [8.072, 6.436, 13.094], [1.032, 8.356, 19.728], [0.041, 6.873, 12.232], [2.6, 1.069, 20.418], [3.606, 1.184, 13.985], [8.775, 6.25, 18.994], [7.256, 9.188, 14.418], [1.695, 0.813, 15.536], [4.438, 4.418, 15.559]]}, "structure_after_r2SCAN": {"cell_angstrom": [10.5, 10.5, 29.0], "elements": "O Si O O O Si Si Si Si O O Si O O Si O O Si O O O Si O O O O O Si Si Si O O O O O Si O Si O Si O O O Si Si O O O Si Si O O Si O Si O O O O O O Si O O Si O O O O O O Si Hf O O Hf O Hf O Hf O O Hf O Hf O O O O O Hf Hf Hf O O Hf O O O Hf O Hf O Hf O O O O Hf Hf Hf Hf O Hf O O O Hf O O O O O Hf O Hf O O O O Hf O O O O Hf O O O O O Hf O O O O Ge O Ge Zr Ge O O Zr O O O O O O Ge O O Zr O O O Zr", "tags": "000101101000011110101101111000110100010111000001100111101000011001010111222211211122221111112221221122221111221112222112212122111112211121222211111111111111111111111111", "positions_angstrom": [[9.705, 2.914, 5.194], [5.353, 4.503, 6.605], [2.316, 9.972, 5.719], [6.288, 3.374, 10.406], [0.91, 6.389, 7.535], [9.306, 6.186, 11.881], [8.43, 10.406, 15.108], [0.956, 6.766, 5.936], [1.626, 7.146, 11.547], [6.154, 0.969, 7.801], [7.594, 1.298, 5.632], [10.492, 2.656, 8.345], [0.578, 3.699, 7.249], [7.449, 8.61, 9.954], [4.872, 2.646, 10.878], [1.57, 7.3, 9.928], [1.777, 10.196, 10.325], [9.18, 1.547, 5.971], [5.388, 10.081, 9.974], [6.654, 5.392, 6.226], [1.402, 3.444, 11.451], [1.589, 9.929, 11.9], [1.204, 1.643, 8.723], [2.157, 0.581, 12.861], [5.486, 10.534, 14.035], [9.95, 10.013, 15.544], [9.861, 1.958, 11.949], [7.882, 5.614, 7.231], [3.874, 9.891, 6.256], [2.011, 6.292, 8.721], [3.53, 3.09, 14.57], [6.378, 6.128, 9.92], [5.508, 2.968, 6.088], [2.499, 5.844, 11.876], [10.183, 0.298, 5.621], [0.75, 9.684, 6.184], [4.953, 0.424, 5.553], [7.648, 7.093, 9.517], [9.308, 1.839, 7.569], [2.509, 4.506, 10.964], [9.776, 0.107, 9.704], [3.978, 3.968, 11.071], [0.666, 5.363, 5.112], [6.073, 1.426, 6.235], [3.725, 6.947, 6.418], [9.153, 5.271, 6.387], [5.13, 4.514, 8.226], [2.151, 4.848, 9.408], [10.306, 3.365, 11.256], [10.303, 4.247, 5.928], [4.221, 5.457, 5.96], [9.92, 3.314, 9.688], [0.803, 0.125, 9.113], [10.458, 10.0, 12.34], [6.32, 4.594, 9.342], [3.804, 10.355, 7.82], [6.059, 8.754, 12.207], [2.442, 7.147, 5.482], [4.506, 8.368, 6.181], [0.769, 9.697, 7.818], [0.193, 8.203, 5.719], [6.18, 9.134, 13.789], [7.904, 6.334, 16.017], [7.91, 7.113, 7.882], [4.909, 0.551, 8.77], [2.229, 8.492, 12.216], [7.689, 4.542, 8.452], [4.334, 1.838, 9.559], [3.37, 6.848, 8.014], [4.786, 1.804, 12.222], [8.919, 6.558, 10.356], [6.578, 9.551, 10.91], [1.419, 6.759, 23.265], [1.41, 2.757, 21.697], [1.418, 5.282, 21.881], [4.917, 1.505, 23.278], [8.791, 9.507, 18.035], [3.099, 10.312, 16.97], [3.168, 5.608, 23.697], [1.454, 2.344, 19.613], [2.443, 4.136, 19.646], [1.398, 9.563, 18.018], [6.666, 4.168, 22.171], [6.669, 0.357, 23.704], [1.415, 1.502, 23.277], [8.415, 10.536, 21.883], [1.967, 1.642, 17.782], [4.407, 1.076, 16.094], [5.602, 7.97, 14.738], [9.545, 4.592, 11.918], [4.168, 4.593, 18.57], [5.974, 1.48, 17.204], [8.417, 6.758, 23.268], [4.913, 8.006, 21.69], [1.417, 10.537, 21.876], [10.259, 0.213, 17.595], [3.165, 2.799, 23.652], [8.412, 2.758, 21.692], [0.745, 2.962, 14.322], [8.328, 8.306, 19.453], [6.669, 8.048, 23.645], [8.416, 1.507, 23.276], [4.918, 10.533, 21.889], [3.167, 4.167, 22.176], [10.215, 3.94, 20.051], [8.722, 1.264, 14.207], [3.109, 9.041, 20.035], [4.9, 2.719, 18.626], [6.666, 9.42, 22.173], [10.166, 9.423, 22.162], [7.464, 5.618, 17.776], [0.415, 5.381, 18.805], [1.557, 6.945, 18.917], [4.917, 6.753, 23.272], [3.16, 8.051, 23.643], [10.159, 2.803, 23.654], [8.412, 8.008, 21.683], [4.947, 8.157, 19.25], [0.629, 4.356, 17.226], [10.168, 5.613, 23.695], [4.916, 5.282, 21.882], [8.337, 3.682, 17.648], [10.167, 8.054, 23.633], [4.926, 1.247, 19.983], [4.913, 2.754, 21.692], [3.165, 9.419, 22.168], [4.737, 10.547, 18.387], [6.979, 1.436, 19.132], [4.346, 6.358, 19.425], [6.58, 9.294, 20.114], [8.44, 2.814, 15.693], [10.168, 0.359, 23.693], [6.667, 5.607, 23.696], [10.325, 9.028, 20.075], [3.082, 9.24, 15.217], [8.33, 2.832, 19.526], [3.162, 0.356, 23.696], [10.164, 1.911, 16.383], [8.416, 5.286, 21.88], [1.419, 8.008, 21.679], [6.664, 2.799, 23.647], [10.165, 4.17, 22.176], [6.966, 4.236, 19.958], [4.162, 8.358, 17.308], [6.385, 2.949, 15.892], [7.607, 0.61, 16.342], [4.064, 7.842, 15.575], [3.24, 4.167, 16.904], [7.7, 5.693, 14.397], [0.391, 1.104, 14.171], [9.288, 0.418, 11.326], [6.751, 7.322, 18.596], [6.09, 5.171, 14.079], [1.722, 3.007, 16.129], [10.074, 1.473, 19.208], [8.732, 4.288, 14.535], [3.588, 6.233, 15.269], [5.607, 5.156, 17.195], [7.589, 0.237, 11.449], [8.23, 6.613, 13.002], [1.468, 8.525, 19.577], [0.167, 6.982, 12.19], [3.022, 1.321, 20.251], [3.876, 1.186, 13.977], [9.174, 6.433, 18.814], [7.746, 9.26, 14.242], [1.992, 0.931, 15.418], [4.714, 4.547, 15.347]]}, "run_times": ["melt and quench of 2 cells with the learned potential PET-MAD, 64 runs (168 atoms): 2,109 to 6,136 s each on 4 vCPUs (AMD EPYC, Intel Xeon).", "r²SCAN relaxation, 128 runs (168 atoms): 109 to 1,569 s each on 16 vCPUs (AMD EPYC, Intel Xeon).", "HSE06 single point, 4 runs (168 atoms): 424 to 1,477 s each on 16 vCPUs (AMD EPYC, Intel Xeon)."]}